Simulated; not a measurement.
{"formula": "Mn3B7O13Cl", "space_group": "F-43c", "property": "orbital make-up of the electronic states", "method": {"name": "r²SCAN+U (U = 1.7 eV on Mn), with Löwdin's projections of the states", "program": "our DFT code", "known_error": "In our tests on eleven compounds of Cr to Ni, VASP's U, which acts on other orbitals than our DFT code's, gave the d states 1 to 9 points more of the valence edge, in one made the lowest empty state another band's, and moved the d states' centre up by up to 0.4 eV and the anion's p down by up to 0.6 in the five where those were compared, while another choice of orbitals often changes a share by 10 to 60% of itself."}, "notes": ["Our DFT code projects the states on free atoms' orbitals, made orthogonal by Löwdin's method, and our own script averages over energy, so counts and shares are approximate.", "A shell's centre is the mean energy of the middle 80% of its filled states, over all its element's atoms, and its marks are the means around their 10% and 90% points. Its count includes its share of the bonds, so a formally empty shell has one too.", "What a shell has below the lowest energy that is counted, as in the 2s bands of N, O and F, is left out, so its count can be short.", "Energies are from the valence-band top, and states are counted down to −12 eV. A shell may have gaps between its marks, so its centre is a mean and needn't be a level. Weight in a distant band can pull a mark far out, and the centre too.", "The U lowers the filled states of the shell that it acts on and raises the empty ones, so these figures depend on its size.", "The shares of the highest filled and the lowest empty state are means over any states that are degenerate with them. Those within 0.3 eV can differ, since a flatter band nearby can outweigh that state.", "The rest of the states lies in shells that aren't named, such as most elements' outer s, or in no orbital, as between the atoms. At the lowest empty state it is so large that the named shells are a poor description. Most metals' empty p shells aren't projected on, so their neighbours' counts and shares take in part of that weight.", "The remaining notes are on the crystal's structure and ground state.", "In our tests on oxides of divalent Mn or Ni, the gap in r²SCAN with a U was mostly too narrow, by up to 1.8 eV.", "r²SCAN+U can choose the wrong magnetic order, or give one to a crystal that really has none."], "caution": "The crystal's structure or ground state is in some doubt; see the notes after the results.", "structure": {"cell": {"a": 12.251}, "sites": [["Mn", "24c", 0, 0.25, 0.25], ["B", "24d", 0.25, 0, 0], ["B", "32e", 0.0797, 0.0797, 0.0797], ["O", "8a", 0, 0, 0], ["O", "96h", 0.0218, 0.0945, 0.18], ["Cl", "8b", 0.25, 0.25, 0.25]], "relaxed_in": "r²SCAN+U (U = 1.7 eV on Mn)", "starting_structure": "a calculated one from the Materials Cloud three-dimensional crystals database, as copied in the data set Massive Atomic Diversity"}, "values": {"filled_shells": {"Mn 3d": {"electrons_per_atom": 5.1, "centre_eV": -2.58, "lower_mark_eV": -4.7, "upper_mark_eV": -0.6}, "B 2p": {"electrons_per_atom": 1.1, "centre_eV": -6.92, "lower_mark_eV": -8.9, "upper_mark_eV": -3.7}, "O 2p": {"electrons_per_atom": 5.0, "centre_eV": -4.7, "lower_mark_eV": -8.8, "upper_mark_eV": -1.8}, "Cl 3p": {"electrons_per_atom": 5.7, "centre_eV": -2.46, "lower_mark_eV": -3.7, "upper_mark_eV": -1.4}}, "shares_within_0.3_eV_of_the_valence_band_top_percent": {"Mn 3d": 56, "O 2p": 36, "B 2p": 1, "the rest": 6}, "shares_within_0.3_eV_of_the_conduction_band_bottom_percent": {"Mn 3d": 63, "Cl 3p": 2, "O 2p": 2, "B 2p": 1, "the rest": 32}, "shares_of_the_highest_filled_state_percent": {"Mn 3d": 55, "O 2p": 38, "B 2p": 1, "the rest": 6}, "shares_of_the_lowest_empty_state_percent": {"Mn 3d": 44, "O 2p": 2, "Cl 3p": 1, "the rest": 52}}, "ground_state": {"method": "r²SCAN+U", "program": "our DFT code", "energy_above_hull_meV_per_atom": 14, "magnetic_order": "antiferromagnetic"}, "notes_on_the_results": {"notes": ["The remaining notes are on the crystal's structure and ground state.", "The crystal lies 14 meV per atom above another structure of this formula, one from the Materials Project in space group Pca2_1.", "In rougher runs, whose k-points may differ, another magnetic order lies only 1.6 meV per Mn above the one that is given, and has a gap in r²SCAN+U that is about 0.4 eV narrower."]}, "run_times": {"this_property": ["Our DFT code, r²SCAN+U single point with density of states (48 atoms, 4×4×4 k-mesh, 8×8×8 k-mesh for the density of states, spin-polarised): 5.4 min on 16 vCPUs (AMD EPYC)."]}}